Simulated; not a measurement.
{"formula": "Sr3AsN", "space_group": "Imma", "property": "infrared spectrum", "method": {"name": "r²SCAN+rVV10, from the harmonic vibrations at Γ and the Born charges, with the response to a field in r²SCAN", "program": "dft", "known_error": "In our tests of r²SCAN on 200 measured infrared and Raman lines of 41 crystals, half of the frequencies were within 1.6% and nine in ten within 7%, soft ones worst, but no intensity was compared with a measurement."}, "notes": ["By symmetry, the optical modes are 3Ag + 2B1g + 3B2g + 4B3g, seen in Raman spectra alone; 5B1u + 4B2u + 4B3u, seen in infrared spectra alone; and 2Au, seen in neither.", "Only a few kinds of bond are examined in naming a mode's motion, so it may also stretch others.", "The lines are at their harmonic, transverse frequencies. Stability away from Γ wasn't calculated. Intensities are areas, averaged over directions and for a mole of the formula as it's written. A relative one has the largest as 100, and is null where symmetry forbids the line. Brackets give the direction of the field that is absorbed. Only the main shares of the kinetic energy are given."], "caution": "Some of these results are doubtful; see the notes after them.", "values": {"infrared_active_lines": 13, "strongest_line_cm-1": 282, "its_intensity_km_per_mol": 1162, "total_intensity_km_per_mol": 4310, "highest_polar_longitudinal_frequency_cm-1": 427, "lines": [{"frequency_cm-1": 20, "symmetry": "B1g", "relative_intensity": null, "raman_active": true, "kinetic_energy": "Sr 100%"}, {"frequency_cm-1": 25, "symmetry": "B2g", "relative_intensity": null, "raman_active": true, "kinetic_energy": "Sr 98%"}, {"frequency_cm-1": 51, "symmetry": "B3u (∥ a)", "relative_intensity": 6, "raman_active": false, "kinetic_energy": "Sr 83%, As 17%"}, {"frequency_cm-1": 64, "symmetry": "Ag", "relative_intensity": null, "raman_active": true, "kinetic_energy": "Sr 97%"}, {"frequency_cm-1": 76, "symmetry": "Au", "relative_intensity": null, "raman_active": false, "kinetic_energy": "Sr 100%"}, {"frequency_cm-1": 88, "symmetry": "B1u (∥ c)", "relative_intensity": 5, "raman_active": false, "kinetic_energy": "Sr 89%"}, {"frequency_cm-1": 92, "symmetry": "B3u (∥ a)", "relative_intensity": 20, "raman_active": false, "kinetic_energy": "As 59%, Sr 41%"}, {"frequency_cm-1": 94, "symmetry": "B2u (∥ b)", "relative_intensity": 23, "raman_active": false, "kinetic_energy": "As 77%, Sr 23%"}, {"frequency_cm-1": 99, "symmetry": "B2g", "relative_intensity": null, "raman_active": true, "kinetic_energy": "As 89%"}, {"frequency_cm-1": 104, "symmetry": "B3g", "relative_intensity": null, "raman_active": true, "kinetic_energy": "As 97%"}, {"frequency_cm-1": 124, "symmetry": "Ag", "relative_intensity": null, "raman_active": true, "kinetic_energy": "As 94%"}, {"frequency_cm-1": 124, "symmetry": "B1u (∥ c)", "relative_intensity": 18, "raman_active": false, "kinetic_energy": "As 67%, Sr 33%"}, {"frequency_cm-1": 126, "symmetry": "B3g", "relative_intensity": null, "raman_active": true, "kinetic_energy": "Sr 100%"}, {"frequency_cm-1": 129, "symmetry": "B1g", "relative_intensity": null, "raman_active": true, "kinetic_energy": "Sr 100%"}, {"frequency_cm-1": 133, "symmetry": "B3g", "relative_intensity": null, "raman_active": true, "kinetic_energy": "Sr 98%"}, {"frequency_cm-1": 133, "symmetry": "B2g", "relative_intensity": null, "raman_active": true, "kinetic_energy": "Sr 91%"}, {"frequency_cm-1": 147, "symmetry": "Ag", "relative_intensity": null, "raman_active": true, "kinetic_energy": "Sr 97%"}, {"frequency_cm-1": 162, "symmetry": "B3u (∥ a)", "relative_intensity": 0, "raman_active": false, "kinetic_energy": "Sr 96%"}, {"frequency_cm-1": 166, "symmetry": "B2u (∥ b)", "relative_intensity": 0, "raman_active": false, "kinetic_energy": "Sr 98%"}, {"frequency_cm-1": 175, "symmetry": "B1u (∥ c)", "relative_intensity": 2, "raman_active": false, "kinetic_energy": "Sr 98%"}, {"frequency_cm-1": 229, "symmetry": "B3g", "relative_intensity": null, "raman_active": true, "kinetic_energy": "Sr 100%"}, {"frequency_cm-1": 263, "symmetry": "B2u (∥ b)", "relative_intensity": 94, "raman_active": false, "kinetic_energy": "N 95%", "motion": "stretches Sr–N"}, {"frequency_cm-1": 277, "symmetry": "B1u (∥ c)", "relative_intensity": 95, "raman_active": false, "kinetic_energy": "N 94%", "motion": "stretches Sr–N"}, {"frequency_cm-1": 282, "symmetry": "B3u (∥ a)", "relative_intensity": 100, "raman_active": false, "kinetic_energy": "N 94%", "motion": "stretches Sr–N"}, {"frequency_cm-1": 400, "symmetry": "B1u (∥ c)", "relative_intensity": 3, "raman_active": false, "kinetic_energy": "N 100%", "motion": "stretches Sr–N"}, {"frequency_cm-1": 411, "symmetry": "Au", "relative_intensity": null, "raman_active": false, "kinetic_energy": "N 100%", "motion": "stretches Sr–N"}, {"frequency_cm-1": 419, "symmetry": "B2u (∥ b)", "relative_intensity": 4, "raman_active": false, "kinetic_energy": "N 100%", "motion": "stretches Sr–N"}]}, "structure": {"cell": {"a": 7.136, "b": 10.107, "c": 7.205}, "sites": [["Sr", "4e", 0, 0.25, 0.0685], ["Sr", "8g", 0.25, 0.5366, 0.25], ["As", "4e", 0, 0.25, 0.5055], ["N", "4a", 0, 0, 0]], "relaxed_in": "r²SCAN+rVV10", "starting_structure": "a calculated one from the Alexandria database"}, "ground_state": {"method": "r²SCAN+rVV10", "program": "dft", "energy_above_hull_meV_per_atom": 9, "magnetic_order": "none"}, "notes_on_the_results": {"notes": ["The second strongest line, at 277 cm⁻¹, is 95% as strong as the strongest, so a small error could make them change places.", "The Born charges, as means over directions and each element's atoms, are 2.38 for Sr, −3.12 for As and −4.01 for N.", "The lowest vibration at Γ, at 20 cm⁻¹, is too near zero to tell whether the crystal would distort.", "The remaining notes are on the crystal's structure and ground state.", "The crystal lies 9 meV per atom above another structure of this formula, one built by analogy with a form of Ca₃AsN, in space group Pnma.", "At its size, the gap in r²SCAN+rVV10 is typically 20 to 40% too narrow, by our tests, and can be under half the real one."]}, "run_times": {"this_property": ["r²SCAN+rVV10 finite-difference Γ-point phonons with their ground state (10 atoms, 108 k-points): 72 s on 16 vCPUs (AMD EPYC).", "r²SCAN DFPT permittivity and Born charges with their ground state (10 atoms, 108 k-points, 8×8×8 k-mesh for the density and further k-points of its own for the field's response): 36 s on 16 vCPUs (AMD EPYC).", "Together these used 29 vCPU-minutes."]}}